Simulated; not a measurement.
{"series": "Loss of an alkene from OEt in MH(OEt), in the gas", "what_changes": "the central atom, M", "about": "These values are gathered from the members' own records, and the series may have further members that aren't given here. A pair of members is compared in the methods that have both. The methods disagree on it if two put it in opposite orders, each by more than any stated margin, and it's otherwise too close to tell if one is within that margin. Signs are counted likewise. A percentage is null where the mean size is within the margin. Agreement between methods doesn't show that they're right.", "quantities": [{"quantity": "the reaction's enthalpy at 298 K, in kJ/mol", "methods_and_checks": ["Single points, in Gaussian bases, on PBE0-D3(BJ) structures, with shared vibrational and spin–orbit terms. CCSD(T) is in a triple-zeta basis, with MP2's correction to quadruple zeta. A member may never have been made. The check that follows covers only the members that are marked as within it. On 16 measured enthalpies of reductive elimination (of H2, CH4, SiH4 or a halogen, mostly from groups 13 and 14), ωB97M-V is off by a mean of 11 kJ/mol (3.7%), and passes the marks that were set beforehand."], "members": [{"member": "ZnH(OEt)", "ωB97M-V": 47.5, "PBE0-D3(BJ)": 61.4, "r²SCAN-D4": 56.4, "ωB97M(2)": 49.8, "CCSD(T)": 47.4}, {"member": "SeH(OEt)", "ωB97M-V": 67.2, "PBE0-D3(BJ)": 79.8, "r²SCAN-D4": 75.3, "ωB97M(2)": 70.9, "CCSD(T)": 64.6}, {"member": "TeH(OEt)", "ωB97M-V": 62.1, "PBE0-D3(BJ)": 74.9, "r²SCAN-D4": 69.5, "ωB97M(2)": 65.8, "CCSD(T)": 60.0}], "agreement": {"margin": 4.0, "all methods": {"on_each_member's_sign": {"agree": 3, "disagree": 0}, "on_each_pair's_order": {"agree": 3, "disagree": 0}}, "PBE0-D3(BJ) against ωB97M-V": {"on_each_member's_sign": {"agree": 3, "disagree": 0}, "on_each_pair's_order": {"agree": 3, "disagree": 0}, "mean_difference": 13.1, "mean_absolute_difference_as_percent_of_the_mean_size": 22.2, "mean_absolute_difference_in_changes_between_members_as_percent_of_their_mean_size": 6.6}, "r²SCAN-D4 against ωB97M-V": {"on_each_member's_sign": {"agree": 3, "disagree": 0}, "on_each_pair's_order": {"agree": 3, "disagree": 0}, "mean_difference": 8.13, "mean_absolute_difference_as_percent_of_the_mean_size": 13.8, "mean_absolute_difference_in_changes_between_members_as_percent_of_their_mean_size": 7.6}, "ωB97M(2) against ωB97M-V": {"on_each_member's_sign": {"agree": 3, "disagree": 0}, "on_each_pair's_order": {"agree": 3, "disagree": 0}, "mean_difference": 3.23, "mean_absolute_difference_as_percent_of_the_mean_size": 5.5, "mean_absolute_difference_in_changes_between_members_as_percent_of_their_mean_size": 7.1}, "CCSD(T) against ωB97M-V": {"on_each_member's_sign": {"agree": 3, "disagree": 0}, "on_each_pair's_order": {"agree": 3, "disagree": 0}, "mean_difference": -1.6, "mean_absolute_difference_as_percent_of_the_mean_size": 2.7, "mean_absolute_difference_in_changes_between_members_as_percent_of_their_mean_size": 12.7}}}, {"quantity": "the saddle point's enthalpy over the separate reactants at 298 K, in kJ/mol", "methods_and_checks": ["Single points, in Gaussian bases, on PBE0-D3(BJ) structures, with shared vibrational and spin–orbit terms. CCSD(T) is in a triple-zeta basis, with MP2's correction to quadruple zeta. A member may never have been made. The check that follows covers only the members that are marked as within it. A check on 9 measured activation energies (of β-hydride elimination from alkyls of B, Al and Ga, and of the decay of SiH4, Si2H6 and GeH4) missed its marks, as only 5 gave a saddle in PBE0. With ωB97M-V added for such saddles, 9 of the same cases give one, and ωB97M-V is off by a mean of 10 kJ/mol (6.3%), and most on Si2H6, whose saddle lies under its products. Its changes between like molecules are 83% off, and too few are clear for a verdict."], "members": [{"member": "ZnH(OEt)", "ωB97M-V": 252.5, "PBE0-D3(BJ)": 247.2, "r²SCAN-D4": 238.7, "ωB97M(2)": 254.2, "CCSD(T)": 255.5}, {"member": "SeH(OEt)", "ωB97M-V": 247.6, "PBE0-D3(BJ)": 234.7, "r²SCAN-D4": 214.4, "ωB97M(2)": 247.8, "CCSD(T)": 246.4}, {"member": "TeH(OEt)", "ωB97M-V": 252.8, "PBE0-D3(BJ)": 231.0, "r²SCAN-D4": 213.3, "ωB97M(2)": 251.4, "CCSD(T)": 245.2}], "agreement": {"margin": 4.0, "all methods": {"on_each_member's_sign": {"agree": 3, "disagree": 0}, "on_each_pair's_order": {"agree": 1, "disagree": 0, "too_close_to_tell": 2}}, "PBE0-D3(BJ) against ωB97M-V": {"on_each_member's_sign": {"agree": 3, "disagree": 0}, "on_each_pair's_order": {"agree": 1, "disagree": 0, "too_close_to_tell": 2}, "mean_difference": -13.3, "mean_absolute_difference_as_percent_of_the_mean_size": 5.3, "mean_absolute_difference_in_changes_between_members_as_percent_of_their_mean_size": null}, "r²SCAN-D4 against ωB97M-V": {"on_each_member's_sign": {"agree": 3, "disagree": 0}, "on_each_pair's_order": {"agree": 1, "disagree": 0, "too_close_to_tell": 2}, "mean_difference": -28.8, "mean_absolute_difference_as_percent_of_the_mean_size": 11.5, "mean_absolute_difference_in_changes_between_members_as_percent_of_their_mean_size": null}, "ωB97M(2) against ωB97M-V": {"on_each_member's_sign": {"agree": 3, "disagree": 0}, "on_each_pair's_order": {"agree": 1, "disagree": 0, "too_close_to_tell": 2}, "mean_difference": 0.167, "mean_absolute_difference_as_percent_of_the_mean_size": 0.4, "mean_absolute_difference_in_changes_between_members_as_percent_of_their_mean_size": null}, "CCSD(T) against ωB97M-V": {"on_each_member's_sign": {"agree": 3, "disagree": 0}, "on_each_pair's_order": {"agree": 1, "disagree": 0, "too_close_to_tell": 2}, "mean_difference": -1.93, "mean_absolute_difference_as_percent_of_the_mean_size": 1.6, "mean_absolute_difference_in_changes_between_members_as_percent_of_their_mean_size": null}}}]}